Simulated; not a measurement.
{"formula": "Ba5Ca", "space_group": "P4/mmm", "property": "magnetic moments under pressure", "method": {"name": "r²SCAN, from cells of slightly less and more volume with the shape and atoms relaxed, at 0 K", "program": "dft", "known_error": "In our tests of r²SCAN on three strongly magnetic metals, the net moment's fall with pressure was within 12% of the measured one in two of them, but three times too small in YFe₂, and in 29 crystals whose d ln m/d ln V was 1 or more, another meta-GGA found no magnetic order in half, and typically differed by a factor of two in the rest."}, "caution": "Some of these results are doubtful; see the notes after them.", "values": {"log_moment_slope_with_log_volume": null, "hydrostatic_bulk_modulus_GPa": 9.3}, "structure": {"cell": {"a": 4.945, "c": 15.502}, "sites": [["Ba", "1a", 0, 0, 0], ["Ba", "2g", 0, 0, 0.3498], ["Ba", "2h", 0.5, 0.5, 0.1743], ["Ca", "1d", 0.5, 0.5, 0.5]], "relaxed_in": "r²SCAN", "starting_structure": "a calculated one from the Alexandria database"}, "ground_state": {"method": "r²SCAN", "program": "dft", "energy_above_hull_meV_per_atom": 0, "magnetic_order": "ferromagnetic", "kind_of_order_is_decided_in_this_method": false}, "notes_on_the_results": {"notes": ["Those differ slightly, which adds to the error of any difference between the runs, and can by itself fail a check.", "With 2% less and more volume (steps of 0.02 in ln V), and the shape and atoms relaxed, in the same magnetic order, the pressure changes by +0.19 and −0.18 GPa, which is a bulk modulus of 9.3 GPa. Each 1% of volume changes a by 0.34% and c by 0.31%.", "The integral of the spin density's size, which is 0.54 μB per atom, changes by −0.37% when squeezed and by +0.15% when stretched, but some spins turn over, so no slope is given.", "Its elastic constants didn't settle whether the structure is mechanically stable, and these results are for it with its symmetry kept.", "The remaining notes are on the crystal's structure and ground state.", "DFT often gives a metal weak moments that the real one lacks, so this one's may not be real."]}, "run_times": {"this_property": ["r²SCAN relaxation in a fixed cell, 5 runs (6 atoms, 256 k-points, spin-polarised): from 26 s (1 step) to 56 s (4 steps) on 16 vCPUs (AMD EPYC), summing to 3.3 min.", "r²SCAN relaxation in a fixed cell (6 atoms, 256 k-points, spin-polarised, 1 step): 4.2 min on 16 vCPUs (AMD EPYC).", "Together these used 2.0 vCPU-hours."]}}